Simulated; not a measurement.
{"formula": "BaCrIO6", "space_group": "P312", "property": "altermagnetism and spin splitting", "method": {"name": "r²SCAN", "program": "dft", "known_error": "Its classing of a given order agreed with a second analysis for all 137 antiferromagnets in our tests, so it is as sure as the calculated order and structure."}, "notes": ["These values belong to the calculated collinear order, which may well not be the real one, and another order would have others.", "The values leave out spin–orbit coupling.", "The remaining notes are on the crystal's structure and ground state.", "r²SCAN can choose the wrong magnetic order, or give one to a crystal that really has none."], "caution": "The crystal's structure or ground state is in some doubt; see the notes after the results.", "values": {"is_altermagnet": false, "largest_spin_moment_within_a_sphere_μB": 2.37}, "structure": {"cell": {"a": 5.171, "c": 5.796}, "sites": [["Ba", "1a", 0, 0, 0], ["Cr", "1d", "1/3", "2/3", 0.5], ["I", "1f", "2/3", "1/3", 0.5], ["O", "6l", 0.3876, 0.0131, 0.6855]], "relaxed_in": "r²SCAN", "starting_structure": "a calculated one from the Alexandria database"}, "ground_state": {"method": "r²SCAN", "program": "dft", "energy_above_hull_meV_per_atom": 85, "magnetic_order": "antiferromagnetic"}, "notes_on_the_results": {"notes": ["In the calculated order, spins are opposed in 2/3 of the Cr–Cr pairs at 5.17 Å and in all at 5.80 Å. The real crystal's pattern can be another.", "It isn't an altermagnet, since a translation takes one spin's atoms to the other's, which makes the two spins' bands the same at every k-point. None of the orders that were searched is one.", "The remaining notes are on the crystal's structure and ground state.", "A non-collinear magnetic order, of which none was calculated, is likely to be lower.", "Without a U, the gap in r²SCAN of a compound with moments on an open d shell can be several times too narrow."]}}